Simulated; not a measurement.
{"formula": "In4Ga3Sn", "space_group": "Pc", "property": "orbital make-up of the electronic states", "method": {"name": "r²SCAN, with Löwdin's projections of the states", "program": "our DFT code", "known_error": "In our tests on 61 crystals, our DFT code and VASP agreed within 0.05 eV on a centre and 1 point on a share nine times in ten, but another choice of orbitals often changes a share by 10 to 60% of itself, and typically moves a centre by 0.1 eV, or by 0.3 for an early metal's d and 0.7 for a metal's p."}, "notes": ["Our DFT code projects the states on free atoms' orbitals, made orthogonal by Löwdin's method, and our own script averages over energy, so counts and shares are approximate.", "A shell's centre is the mean energy of the middle 80% of its filled states, over all its element's atoms, and its marks are the means around their 10% and 90% points. Its count includes its share of the bonds, so a formally empty shell has one too.", "Energies are from the Fermi level, and states are counted down to −17 eV. A shell may have gaps between its marks, so its centre is a mean and needn't be a level. Weight in a distant band can pull a mark far out, and the centre too.", "Densities of states are of both spins, and are converged to about 5%, except beside narrow peaks and in dips. Those at the Fermi level are averaged over about 0.1 eV, so beside a steep edge they take in its tail.", "The rest of the states lies in shells that aren't named, such as most elements' outer s, or in no orbital, as between the atoms.", "These states are calculated without spin–orbit coupling, which would split In 5p and Sn 5p.", "The remaining notes are on the crystal's structure and ground state.", "r²SCAN puts grey tin, the reference for Sn, about 0.1 eV per atom too far below white tin, the metal (against the real difference in Mehl et al., arXiv:2010.07168). So a metal's formation energy can be about 0.1 eV too high for each Sn atom, as our fit to measured intermetallics also finds, with a wide scatter. That changes its energy above the hull only where elemental Sn is a competing phase."], "caution": "The crystal's structure or ground state is in some doubt; see the notes after the results.", "values": {"filled_shells": {"In 5s": {"electrons_per_atom": 1.3, "centre_eV": -4.66, "lower_mark_eV": -8.6, "upper_mark_eV": -1.2}, "In 5p": {"electrons_per_atom": 1.6, "centre_eV": -3.74, "lower_mark_eV": -8.7, "upper_mark_eV": -0.6}, "Ga 4s": {"electrons_per_atom": 1.2, "centre_eV": -5.84, "lower_mark_eV": -9.6, "upper_mark_eV": -1.6}, "Ga 4p": {"electrons_per_atom": 2.0, "centre_eV": -3.6, "lower_mark_eV": -8.2, "upper_mark_eV": -0.6}, "Sn 5s": {"electrons_per_atom": 1.4, "centre_eV": -6.7, "lower_mark_eV": -9.9, "upper_mark_eV": -2.0}, "Sn 5p": {"electrons_per_atom": 2.4, "centre_eV": -3.17, "lower_mark_eV": -7.5, "upper_mark_eV": -0.6}}, "states_at_the_fermi_level_per_eV_per_atom": 0.42, "mean_states_per_eV_per_atom_in_ranges_from_the_fermi_level": {"−1.5 to 0 eV": 0.43, "−0.3 to 0 eV": 0.39, "0 to 0.3 eV": 0.41, "0 to 1.5 eV": 0.43}, "shares_at_the_fermi_level_percent": {"In 5p": 36, "Ga 4p": 27, "In 5s": 13, "Sn 5p": 11, "Ga 4s": 8, "Sn 5s": 3, "the rest": 2}, "states_at_the_fermi_level_per_eV_per_atom_of_its_element": {"In 5s": 0.11, "In 5p": 0.3, "Ga 4s": 0.085, "Ga 4p": 0.3, "Sn 5s": 0.096, "Sn 5p": 0.36}}, "structure": {"cell": {"a": 6.521, "b": 6.444, "c": 10.913, "beta": 123.54}, "sites": [["In", "2a", 0, -0.0034, 0], ["In", "2a", -0.018, 0.3459, 0.2055], ["In", "2a", 0.2973, 0.2226, 0.839], ["In", "2a", 0.3057, 0.6031, 0.05], ["Ga", "2a", 0.4953, 0.1889, 0.3954], ["Ga", "2a", 0.508, 0.1893, 0.1593], ["Ga", "2a", 0.786, 0.1258, 0.6832], ["Sn", "2a", 0.7468, 0.45, 0.8724]], "relaxed_in": "r²SCAN", "starting_structure": "a calculated one from the Alexandria database"}, "ground_state": {"method": "r²SCAN", "program": "our DFT code", "energy_above_hull_meV_per_atom": 73, "magnetic_order": "none"}, "notes_on_the_results": {"notes": ["Within 1.5 eV of the Fermi level the density of states, per eV and atom and averaged over about 0.1 eV, is highest (0.50) at −1.30 eV. Within 1.5 eV of the Fermi level it is lowest (0.39) at +0.50 eV.", "The remaining notes are on the crystal's structure and ground state.", "The crystal's relaxation moved far from the starting structure."]}, "run_times": {"this_property": ["Our DFT code, r²SCAN single point with density of states (16 atoms, 144 k-points, 800-point k-mesh for the density of states): 2.9 min on 16 vCPUs (AMD EPYC)."]}}